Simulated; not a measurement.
{"series": "the Al 2p line of Al that is bonded to three N and one O at an interface, from that of the Al₀.₂₅Ga₀.₇₅N there, by the stack", "what_changes": "the stack, and the atom's own place and strain", "about": "These values are gathered from the members' own records, and the series may have further members that aren't given here. A pair of members is compared in the methods that have both. The methods disagree on it if two put it in opposite orders, each by more than any stated margin, and it's otherwise too close to tell if one is within that margin. Signs are counted likewise. A percentage is null where the mean size is within the margin. Agreement between methods doesn't show that they're right.", "quantities": [{"quantity": "its shift, in eV", "methods_and_checks": ["XPS binding energies by ΔSCF in VASP 6.6.1, with plane waves to 420 eV and PAW potentials, in the screened hybrid HSE06, the meta-GGA r²SCAN and the GGA PBEsol, each self-consistent. A binding energy is the total energy with one core electron taken from one atom, less the ground state's, with the atoms held. The valence electrons relax about the hole. The hole is spherical and has no spin, and the other core electrons are frozen, so there are no multiplets, spin–orbit splittings, satellites or widths. The structures were relaxed beforehand in our DFT code's HSE06. The runs have the one k-point (¼, ¼, ¼). The electron leaves the cell, and the hole's periodic images are removed by this study's own solution of Komsa and Pasquarello's model, with the layers' calculated optical permittivities. That leaves a lone hole at its nearest interface, with the thick layer on each side going on for ever, and with any layer of under 8.5 Å between them as it is. No layer has free carriers. Each binding energy is calculated as a difference from the same line in a gas, and put on an absolute scale by the measured Al 2p at 79.33 eV in Al(C₅H₇O₂)₃ (as given in Schaaf, Lawrence Berkeley Laboratory preprint LBL-4176, 1975, on an old scale that is probably about 0.2 eV low). A shift uses no measured value. The valence edge of Al₀.₂₅Ga₀.₇₅N is its bulk's, at the layer's middle in the clean stack, in each functional's own bands, and a crystal's includes spin–orbit coupling. Its distance from this cell's last filled level is our DFT code's, with r²SCAN's for PBEsol. A measurement from the Fermi level is higher by that level's height over the edge. Against measurements, this study's HSE06 values (r²SCAN's at metals) were off on average by 0.32 eV (28.4%) in 55 shifts of atoms at interfaces or defects (with the right sign in 50 of the 51 of 0.3 eV or more), 0.33 eV (12.1%) in 16 shifts between layers (with the right sign in 16 of the 16 of 0.3 eV or more) and 0.42 eV (42% of a typical shift of 1 eV) in 38 lines counted from another element's or from a metal's Fermi level. Our marks are 25% with nine right signs in ten for each of the first two groups, and 0.5 eV for the third. By those, the first misses. Without GeO₂'s values, whose miss led us to change Ge's PAW file, the first group was 0.29 eV (26.6%) off, and the first misses. 49 more measured values have no calculated one. A measured peak's assignment to a bonding is itself often inferred, and some were measured on another shell, as Ga's and Ge's 3d. As a test of the frozen core, HSE06's shifts between gas molecules were set against all-electron ΔSCF in PySCF: Al 2p was, on average over 2 shifts, 0.15 eV (12%) off. Each value is one atom's, in one small model, and atoms of one bonding differ by a few tenths of an eV in a glass. The core is frozen but for the hole."], "members": [{"member": "Al136 in a stack of SiO₂ on the polar faces of Al₀.₂₅Ga₀.₇₅N, 0.8 Å into the Al₀.₂₅Ga₀.₇₅N from interface 1", "HSE06": 0.01, "r²SCAN": 0.01, "PBEsol": 0.0}, {"member": "Al143 in a stack of Al₂O₃ on Al₀.₂₅Ga₀.₇₅N(0001), 0.8 Å into the Al₀.₂₅Ga₀.₇₅N from interface 1", "note": "The disorder of so small a cell leaves a built-in field of about 0.6 V/nm in the film, in HSE06, which shifts its levels with depth. The Al₂O₃ has partly ordered, following the crystal, with its O in five planes, so it is no true glass, though its band edges are taken as the glass's.", "HSE06": 0.32, "r²SCAN": 0.32, "PBEsol": 0.29}], "agreement": {"margin": 0.1, "all methods": {"on_each_member's_sign": {"agree": 1, "disagree": 0, "too_close_to_tell": 1}, "on_each_pair's_order": {"agree": 1, "disagree": 0}}, "r²SCAN against HSE06": {"on_each_member's_sign": {"agree": 1, "disagree": 0, "too_close_to_tell": 1}, "on_each_pair's_order": {"agree": 1, "disagree": 0}, "mean_difference": 0.0, "mean_absolute_difference_as_percent_of_the_mean_size": 0.0, "mean_absolute_difference_in_changes_between_members_as_percent_of_their_mean_size": 0.0}, "PBEsol against HSE06": {"on_each_member's_sign": {"agree": 1, "disagree": 0, "too_close_to_tell": 1}, "on_each_pair's_order": {"agree": 1, "disagree": 0}, "mean_difference": -0.02, "mean_absolute_difference_as_percent_of_the_mean_size": 12.1, "mean_absolute_difference_in_changes_between_members_as_percent_of_their_mean_size": 6.5}}}]}